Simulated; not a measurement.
{"formula": "Mg2Mo3O8", "space_group": "P6_3mc", "property": "surface energy and band edges", "of": {"face": "(0 0 0 1)", "terminations": ["Mg, with 3 O at 0.50 Å beneath it as cut", "Mg, with O at 0.78 Å beneath it as cut"]}, "method": {"name": "r²SCAN+U (U = 2.7 eV on Mo) on a slab", "program": "dft"}, "notes": ["The cut breaks 13.9 Mg–O (1.89 to 2.19 Å) bonds per nm², for the two new faces together.", "The slab's two sides differ, so its energy and stress are their means, and any pair of numbers is in the order of the terminations.", "With a U, the d or f electrons at a face may have several states, and no other was sought.", "The slab is bare and stoichiometric. A learned potential (PET-OMat) chose its cut.", "The remaining notes are on the crystal's structure and ground state.", "A real form can lie above another if it is made at high pressure or temperature. DFT can also misrank two forms, as r²SCAN puts rutile above anatase, and hcp Co above bcc.", "In our tests on oxides, the gap in r²SCAN with a U missed measured ones by 0.5 eV on average, and was about as often too wide as too narrow.", "A U works against bonds between atoms of Mo or W, and favours moments in their place: in our tests with r²SCAN, it removed the pairs of MoO₂'s measured structure, and took the real La₂Mo₂O₇ from 9 to 67 meV per atom above the hull. This crystal has such bonds, so its energy above the hull is probably too high."], "caution": "Some of these results are doubtful; see the notes after them.", "structure": {"cell": {"a": 5.762, "c": 10.334}, "sites": [["Mg", "2b", "1/3", "2/3", 0], ["Mg", "2b", "1/3", "2/3", 0.393], ["Mo", "6c", 0.1824, 0.8176, 0.6791], ["O", "2a", 0, 0, 0.0829], ["O", "2b", "1/3", "2/3", 0.8172], ["O", "6c", 0.1691, 0.8309, 0.2714], ["O", "6c", 0.4833, 0.5167, 0.5482]], "relaxed_in": "r²SCAN+U (U = 2.7 eV on Mo)", "starting_structure": "a calculated one from the Materials Project", "slab": {"atoms": 78, "thickness_A": 31.0, "surface_cell": {"a": 5.76, "b": 5.76, "gamma": 120.0}}}, "values": {"mean_surface_energy_J_per_m2": null, "ionisation_energy_eV": null, "electron_affinity_eV": null}, "ground_state": {"method": "r²SCAN+U", "program": "dft", "energy_above_hull_meV_per_atom": 126, "magnetic_order": "none"}, "notes_on_the_results": {"notes": ["As cut, the slab has an electric field inside, from a polar cut or from charge that passes between its sides, and it wasn't relaxed. Another termination of this face needn't have one. Such a field tilts a slab's levels, and makes its energy depend on its thickness. So its figures are unreliable, and none is given as a value.", "The remaining notes are on the crystal's structure and ground state.", "Another structure of this formula, one from our own calculations in space group P6_3mc too but with its atoms arranged differently, lies 58 meV per atom below the crystal."], "on_the_method": {"known_error": "None applies, since it gives no value."}}, "run_times": {"this_property": ["The learned potential PET-OMat, first guess at the structure, which DFT may not use (26 atoms): 8 s on 4 vCPUs (Intel Xeon).", "The learned potential PET-OMat, screening and relaxations of candidate slabs, 7 runs: from 12 s (at most 128 atoms) to 11 min (at most 200 atoms, 6 faces) on 16 vCPUs (AMD EPYC), summing to 30 min.", "r²SCAN+U single point, 28 runs: from 18 s (26 atoms, 72 k-points) to 21 min (182 atoms, 30 k-points, cell with vacuum) on 16 vCPUs (AMD EPYC), summing to 2.2 h.", "r²SCAN+U single point, 4 runs (26 atoms): from 16 s (48 k-points) to 41 s (56 k-points) on 4 vCPUs (AMD EPYC), summing to 2.1 min.", "r²SCAN+U single point, 2 runs (cell with vacuum): 9.4 min (156 atoms, 40 k-points) and 21 min (182 atoms, 30 k-points) on 32 vCPUs (AMD EPYC).", "r²SCAN+U relaxation in a fixed cell, 13 runs (cell with vacuum): from 71 s (78 atoms, 6 k-points, 8 steps) to 16 min (182 atoms, 14 k-points, 9 steps) on 16 vCPUs (AMD EPYC), summing to 88 min.", "r²SCAN+U single point with band energies, 3 runs (cell with vacuum): from 3.4 min (130 atoms, 8 k-points, bands at 18 k-points) to 10 min (130 atoms, 60 k-points, bands at 18 k-points) on 16 vCPUs (AMD EPYC), summing to 17 min.", "r²SCAN+U single point with band energies, 2 runs (26 atoms, bands at 1 k-point): 14 s (32 k-points) and 17 s (48 k-points) on 4 vCPUs (AMD EPYC).", "HSE06 single point with band energies (26 atoms, 48 k-points, bands at 1 k-point): 47 s on 16 vCPUs (AMD EPYC).", "HSE06 single point, 4 runs (cell with vacuum): from 44 min (78 atoms, 8 k-points) to 6.5 h (130 atoms, 8 k-points) on 32 vCPUs, summing to 11 h.", "HSE06 single point (78 atoms, 6 k-points, cell with vacuum): 58 min on 16 vCPUs (AMD EPYC).", "Together these used 459 vCPU-hours.", "These runs were for 8 cuts of its faces together."]}}